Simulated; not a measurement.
{"formula": "Cu3PS4", "space_group": "I-42m", "property": "lattice thermal conductivity", "of": {"temperature_K": 600}, "method": {"name": "the phonons' Boltzmann equation with three-phonon, four-phonon and isotope scattering, and wave-like tunnelling between branches, on forces from r²SCAN", "program": "The DFT code, phono3py 4.13 and FourPhonon 1.3, with our own scripts for the force constants", "known_error": "In our tests near 300 K, some in PBEsol, crystals that were too anharmonic for this method or had imaginary modes came out at 0.3 to 4 times the measured value."}, "notes": ["The crystal is taken as perfectly ordered, and any mixing of its elements on one kind of site, as in a solid solution, would usually lower the conductivity, and greatly if their masses differ widely.", "An element's sites are numbered in the order in which the structure lists them.", "Wavevectors q are in the reciprocal axes of the conventional cell.", "The remaining notes are on the crystal's structure and ground state.", "r²SCAN puts Cu's and Ag's filled d levels too high, so such a compound's gap is typically 0.6 to 1.1 eV too narrow, and can close."], "caution": "Some of these results are doubtful; see the notes after them.", "values": {"conductivity_W_per_m_K": null}, "structure": {"cell": {"a": 5.188, "c": 10.201}, "sites": [["Cu", "2a", 0, 0, 0], ["Cu", "4d", 0, 0.5, 0.25], ["P", "2b", 0, 0, 0.5], ["S", "8i", 0.232, 0.232, 0.3805]], "relaxed_in": "r²SCAN", "starting_structure": "a calculated one from the Open Quantum Materials Database"}, "ground_state": {"method": "r²SCAN", "program": "dft", "energy_above_hull_meV_per_atom": 6, "magnetic_order": "none"}, "notes_on_the_results": {"notes": ["The conductivity isn't settled, since in displacements as large as thermal motion's at 600 K the cubic forces are 31.4% of the harmonic ones, and we trust force constants of the lattice at rest only up to 30%. The fitted force constants give no imaginary phonon.", "Its phonons' widths are on average 8.5% of their frequencies, where we trust this perturbation theory only up to 8%. The solution itself came to 2.02 W/(m K), as a mean over directions. That and the figures below may be far off, and count as no values. In our tests, crystals that were too anharmonic mostly came out at 0.4 to 0.9 times their measured conductivities, but CuI at 4 times. The force constants were fitted to the forces in 140 randomly displaced supercells, with Born charges found by perturbation theory with r²SCAN.", "By direction, the solution came to 2.00 W/(m K) in the plane of a and b, and 2.06 along c.", "The heat capacity is 2.34 MJ/(m³ K). In displacements as large as classical thermal motion's, the cubic forces are 31% of the harmonic ones. The strongest bonds set that figure, which says little of a loosely held atom. Over all the modes, most of which carry little heat, the phonons' widths are on average 8.5% of their frequencies. Four-phonon collisions make 26% of the scattering of those that carry the heat.", "Half of the heat is carried by phonons below 41 cm⁻¹, and nine tenths below 69, in a spectrum that reaches 494 and whose widest gap runs from 362 to 447. Half is carried by free paths of over 35 nm, in modes that hold 0.29% of the heat capacity. Half is carried by phonons that are faster than 2.8 km/s, and half by those that live longer than 12 ps. These medians follow whichever modes still carry the heat, so more scattering can raise them.", "By frequency, 9% of the heat is carried below 20 cm⁻¹, and from there, in steps of 10 cm⁻¹, the shares are 17, 23, 21, 12, 10, 3, 1 and 1%, with 4% above 100. By branch, counted from the lowest at each wavevector, the first 6 carry 35, 32, 26, 0, 1 and 1%, and the other 18 together 4%.", "These are the 8 modes with the largest shares of the heat on this mesh of 1,210 wavevectors, each with its number of equivalent wavevectors, its frequency, speed and lifetime, and their joint share: branch 3 at q = (1/11, 0, 0), ×4, 31 cm⁻¹, 5.2 km/s, 33 ps, 8.6%; branch 2 at q = (1/11, 0, 0), ×4, 20 cm⁻¹, 3.3 km/s, 44 ps, 4.8%; branch 3 at q = (1/11, 0, 1/5), ×8, 50 cm⁻¹, 5.2 km/s, 9.7 ps, 4.8%; branch 1 at q = (1/11, 0, 1/5), ×8, 21 cm⁻¹, 2.3 km/s, 49 ps, 4.8%; branch 3 at q = (0, 0, 1/5), ×2, 35 cm⁻¹, 5.2 km/s, 29 ps, 4.3%; branch 1 at q = (0, 0, 1/5), ×2, 22 cm⁻¹, 3.2 km/s, 52 ps, 3.1%; branch 2 at q = (0, 0, 1/5), ×2, 22 cm⁻¹, 3.2 km/s, 52 ps, 3.1%; branch 3 at q = (1/11, 1/11, 0), ×4, 47 cm⁻¹, 5.3 km/s, 13 ps, 3.1%. The modes nearest Γ also stand for the longer waves that the mesh misses, so their shares, and those of the lowest frequencies, depend on the mesh. The four-phonon rates are sampled at random, so the lifetime and share of a mode that is scattered mostly that way can be far off.", "It would be 35% higher without four-phonon scattering, the same with one isotope of each element, and the same by relaxation times. Tunnelling between modes gives 12% of it, or 0.24 W/(m K), which is left out of the shares of the heat above. Our own correction for the longest sound waves, which phono3py's mesh samples poorly, gives 17% of the conductivity. In grains of 100 nm, whose walls scatter every phonon, it is 1.37 W/(m K), or 68% as much. Of the heat in those grains, tunnelling aside, half is carried below 49 cm⁻¹ and nine tenths below 80, and the lowest three branches carry 89%. With the bulk crystal's tunnelling, the conductivity within such a grain is 1.40 W/(m K) along a, 1.40 along b and 1.31 along c. Tunnelling isn't calculated again for the mean values without four-phonon scattering, with one isotope of each element and in grains, but is held at 0.24 W/(m K).", "By the fitted force constants, the lowest optical mode at Γ is 74 cm⁻¹, moving the atoms mostly perpendicular to c, with 84% of its kinetic energy on Cu (46% on Cu1 and 38% on Cu2) and 16% on S; and the lowest mode of the waves that double the cell, at q = (1/2, 1/2, 0), is 64 cm⁻¹, moving the atoms mostly perpendicular to c, with 79% of its kinetic energy on Cu (79% on Cu2) and 21% on S.", "At 600 K its phonons are strongly damped. Heat then also shifts their frequencies, which is left out, and can change the value by a third or more.", "A separate calculation of its harmonic spectrum, by frozen waves, found no imaginary mode at its own wavevectors.", "The remaining notes are on the crystal's structure and ground state.", "The crystal lies 6 meV per atom above another structure of this formula, a measured one (COD 8104123) in space group Pmn2_1."]}, "run_times": {"this_property": ["Drawing of randomly displaced supercells: 1 s on 4 vCPUs (Intel Xeon).", "r²SCAN single point, 64 runs: from 9 s (40 atoms, 12 k-points) to 20 s (40 atoms, 16 k-points) on 16 vCPUs (AMD EPYC), summing to 14 min.", "r²SCAN single point, 80 runs: from 14 s (24 atoms, 16 k-points) to 31 s (32 atoms, 16 k-points) on 4 vCPUs (AMD EPYC), summing to 28 min.", "r²SCAN DFPT permittivity and Born charges with their ground state (8 atoms, 144 k-points, further k-points of its own for the field's response): 18 s on 16 vCPUs (AMD EPYC).", "phono3py and FourPhonon, phonon Boltzmann transport with three-phonon scattering and randomly sampled four-phonon processes, after a fit of force constants to given forces (8 atoms, 1,210 three-phonon q-points): 3.0 min on 16 vCPUs (AMD EPYC).", "Together these used 6.4 vCPU-hours."]}}